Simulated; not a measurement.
{"formula": "EuBiW2O9", "space_group": "Pnma", "property": "relaxed structure and ground state", "method": {"name": "revPBE+D3", "program": "dft", "in_general": "The crystal is relaxed with density functional theory in a plane-wave PAW code, using revPBE+D3, with spin. That is revPBE, a GGA functional, with the D3(BJ) correction for dispersion forces. DFT starts from a learned potential's guess (PET-MAD or PET-OMat) where that lies near the starting structure, and from the starting structure too where the guess goes far. A few collinear magnetic orders are tried wherever a moment survives, and the relaxation keeps the starting symmetry unless such an order lowers it. All this is at 0 K, for perfectly ordered crystals, without zero-point energy, spin–orbit coupling or a Hubbard U.", "caveats": ["The ground state's runs didn't search the filling of the open d or f shell, so a state of lower energy, perhaps with a gap, may have been missed."]}, "notes": ["Eu's 4f electrons are in the valence. Functionals often place such levels poorly, and we haven't tested revPBE+D3 on them."], "caution": "Some of these results are doubtful; see the notes after them.", "values": {"volume_Å3_per_atom": 14.3, "density_g_per_cm3": 7.79, "formation_energy_eV_per_atom": -2.106, "band_gap_eV": 0.0, "magnetic_order": "ferromagnetic", "net_spin_moment_μB_per_formula_unit": 6.01, "largest_atomic_spin_moment_μB": 5.96}, "structure": {"cell": {"a": 32.637, "b": 5.693, "c": 4.002}, "sites": [["Eu", "4c", 0.1672, 0.25, 0.2371], ["Bi", "4c", 0.0272, 0.25, 0.7859], ["W", "4c", 0.2941, 0.25, 0.3014], ["W", "4c", 0.4216, 0.25, 0.7969], ["O", "4c", 0.2403, 0.25, 0.2292], ["O", "4c", 0.2977, 0.25, 0.7492], ["O", "4c", 0.4277, 0.25, 0.2462], ["O", "8d", 0.0285, 0.5195, 0.2398], ["O", "8d", 0.1117, 0.5031, 0.2393], ["O", "8d", 0.1782, 0.0237, 0.734]], "relaxed_in": "revPBE+D3", "starting_structure": "a measured one from the Crystallography Open Database", "before_relaxation": {"space_group": "Pnma", "cell": {"a": 32.295, "b": 5.652, "c": 3.985}, "sites": [["Eu", "4c", 0.1667, 0.25, 0.2364], ["Bi", "4c", 0.0276, 0.25, 0.794], ["W", "4c", 0.294, 0.25, 0.3002], ["W", "4c", 0.422, 0.25, 0.7976], ["O", "4c", 0.2414, 0.25, 0.226], ["O", "4c", 0.2984, 0.25, 0.742], ["O", "4c", 0.4269, 0.25, 0.243], ["O", "8d", 0.0281, 0.5237, 0.2357], ["O", "8d", 0.1114, 0.5047, 0.2329], ["O", "8d", 0.1788, 0.0254, 0.7294]]}}, "measured": ["The calculation began from the structure of COD 7016236 (Li et al., Dalton Transactions, 2011, doi:10.1039/c1dt10460h)."], "notes_on_the_results": {"notes": ["Relaxed EuBiW₂O₉: space group Pnma, 52 atoms in the primitive cell, 14.30 Å³ per atom, 7.79 g/cm³", "Neighbours: Eu has 7 O at 2.32 to 2.42 Å [2 more O at 3.07 Å]. Bi has 6 O (2 at 2.25, 2 at 2.38 and 2 at 2.67 Å). W1 has 5 O (4 at 1.78 to 1.82 and 1 at 2.21 Å) [WO₅ trigonal bipyramid]. W2 has 6 O (3 at 1.79 to 1.81 and 3 at 2.10 to 2.21 Å) [WO₆ octahedron, uneven bonds, angles 77 to 103°]. O1 and O5 have 1 W at 1.78 to 1.79 Å and 1 Eu at 2.32 to 2.38 Å. O2 and O3 have 2 W (1 at 1.80 to 1.81 and 1 at 2.21 Å) (169 to 173° apart). O4 has 1 W at 2.10 Å and 3 Bi (1 at 2.25, 1 at 2.38 and 1 at 2.67 Å). O6 has 1 W at 1.82 Å and 2 Eu at 2.40 and 2.42 Å. The shortest Bi–W distance is 3.46 Å, Eu–W 3.57 Å and Bi–Bi 3.77 Å.", "DFT ends in this structure both from the starting structure and from a learned potential's guess.", "Formation energy: −2.106 eV per atom, from bcc Eu (space group Im-3m, antiferromagnetic in revPBE+D3), rhombohedral Bi (space group R-3m), bcc W (space group Im-3m) and O₂ molecules.", "A moment of about 6 μB marks Eu as trivalent, or nearly so. The real trivalent ion has no moment in its ground state, since its orbital moment, which is left out here, cancels its spin. Functionals also tend to put its one empty majority-spin 4f level too low, which can make a gap far too narrow.", "Magnetism: undecided, since the lowest states are too close to rank with confidence. One has opposed spins and no net moment, and the results here are for another, which is ferromagnetic, with a net moment of 6.01 μB per formula unit (μ₀M = 0.377 T). The moments within atomic spheres, whose radii are about 0.4 of each atom's shortest bond and so grow with it, are Eu 5.96, O6 −0.03 μB.", "This is the lowest state found from 13 collinear starts. On the structure relaxed from parallel spins, rougher runs with fewer k-points give the states these energies in meV per Eu, by the share of Eu–Eu pairs that are opposed: parallel, 0; none at 4.00 Å, none at 5.69 Å, none at 6.43 Å and all at 11.44 Å, +0.2; none at 4.00 Å, none at 5.69 Å, all at 6.43 Å and none at 11.44 Å, +0.9; none at 4.00 Å, none at 5.69 Å, all at 6.43 Å and all at 11.44 Å, +1.1; all at 4.00 Å, all at 5.69 Å, half at 6.43 Å and half at 11.44 Å, +3.9. With the full k-points, and relaxed only where that promised a gain, the best other state lies 0.2 meV per Eu higher. The list leaves out further states, from +1.8 up.", "Band gap (revPBE+D3): none, or under 0.05 eV. Its Fermi level lies about 0.3 eV below a gap of about 2.7 eV, with 4 holes between them for every 52 atoms. The density of states at the Fermi level, averaged over about 0.1 eV, is 0.42 per eV per atom. Its spin polarisation is 79%, in favour of the majority spin. It is on the verge of being a half-metal, and isn't counted as one: the minority spin has a gap of 3.00 eV, with the Fermi level within 0.05 eV of its lower edge."], "on_the_method": {"caveats": ["A moment of about 6 μB marks Eu as trivalent, or nearly so. The real trivalent ion has no moment in its ground state, since its orbital moment, which is left out here, cancels its spin. Functionals also tend to put its one empty majority-spin 4f level too low, which can make a gap far too narrow."]}}, "run_times": {"this_calculation": ["The learned potential PET-OMat, first guess at the structure, which DFT may not use (52 atoms): 15 s on 4 vCPUs (AMD EPYC).", "revPBE+D3 single point, 21 runs (spin-polarised): from 15 s (52 atoms, 35 k-points, light settings) to 4.9 min (52 atoms, 144 k-points) on 16 vCPUs, summing to 19 min.", "revPBE+D3 single point (104 atoms, 72 k-points, spin-polarised): 4.8 min on 32 vCPUs (AMD EPYC).", "revPBE+D3 relaxation, 3 runs (52 atoms, spin-polarised): from 36 s (20 k-points, 6 steps) to 2.4 min (60 k-points, 9 steps) on 16 vCPUs, summing to 3.8 min.", "revPBE+D3 single point with band energies, 3 runs (52 atoms, 144 k-points, spin-polarised): from 1.7 min (bands at 17 k-points) to 4.2 min (bands at 37 k-points) on 16 vCPUs, summing to 8.7 min.", "s-dftd3, D3 dispersion energies at several volumes (52 atoms): 1 s on 4 vCPUs (AMD EPYC).", "Together these used 11 vCPU-hours."]}}